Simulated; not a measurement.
{"formula": "Ba2Sr6Mg", "space_group": "P-6m2", "property": "magnetic ground state among collinear orders", "method": {"name": "r²SCAN", "program": "dft", "known_error": "On metals with no moment on V to Ni or in an f shell in our tests, it told rightly whether a magnet has a net moment or is an antiferromagnet in 4 of 7, gave moments to 7 of 18 that have no magnetic order, and made weak magnets' moments several times too large. Its competing phases and elements may have used any of our builds. Put on one zero, their energies agreed within 0.13 meV per atom in nine of ten, but about one magnetic run in fifty ended in another state."}, "notes": ["The moments are spins alone, and a site's is that within a sphere whose radius is about 0.4 of its atom's shortest bond.", "A label such as Sr3 counts that element's sites, in the structure's order.", "The polarisation is averaged over about 0.1 eV."], "caution": "Some of these results are doubtful; see the notes after them.", "values": {"magnetic_order": "ferromagnetic", "kind_of_order_is_decided_in_this_method": true, "net_moment_μB_per_formula_unit": 1.04, "magnetisation_T": 0.024, "site_moments_μB": {"Ba": [0.28, -0.1], "Sr3": 0.08}, "spin_polarisation_at_fermi_level_percent": 2, "list_of_orders": [{"order": "parallel spins with other moments on Ba", "energy_meV_per_magnetic_atom": -27}, {"order": "spins opposed in none of the Ba–Ba pairs at 4.34 Å, none at 11.23 Å and all at 19.55 Å", "energy_meV_per_magnetic_atom": -24}, {"order": "parallel spins", "energy_meV_per_magnetic_atom": 0}, {"order": "spins opposed in none of the Ba–Ba pairs at 4.34 Å, all at 11.23 Å and none at 19.55 Å", "energy_meV_per_magnetic_atom": 61}]}, "structure": {"cell": {"a": 4.331, "c": 30.735}, "sites": [["Ba", "2g", 0, 0, 0.317], ["Sr", "2g", 0, 0, 0.0857], ["Sr", "2h", "1/3", "2/3", 0.1996], ["Sr", "2h", "1/3", "2/3", 0.434], ["Mg", "1c", "1/3", "2/3", 0]], "relaxed_in": "r²SCAN", "starting_structure": "a calculated one from the Alexandria database"}, "ground_state": {"method": "r²SCAN", "program": "dft", "energy_above_hull_meV_per_atom": 72}, "notes_on_the_results": {"notes": ["By their coarse meshes of k-points, the list's energies can be several meV off.", "DFT often gives a metal weak moments that the real one lacks, so this one's may not be real.", "This is the lowest state found from ten collinear starts. The list's distances and energies, per magnetic atom, are from rougher runs with fewer k-points, on the structure relaxed from parallel spins. With the two compared states relaxed and with the full k-points, the best other state lies 7.8 meV per magnetic atom higher. Most of the moment lies outside the spheres of the atoms that count as magnetic, so these energies aren't couplings between those atoms' spins. The list leaves out further states, from +176 up. The atoms that count as magnetic here are half of the Ba.", "In its magnetic order, a distortion shifts atoms by up to 0.02 Å, which is averaged out in the structure that is given."]}}